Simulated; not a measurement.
{"formula": "NaGaSiO4", "space_group": "P6_3", "property": "refractive index and optical absorption", "method": {"name": "r²SCAN by independent particles, moved to HSE06's gap, without excitons, local fields, phonons or spin–orbit coupling", "program": "dft", "known_error": "In our tests on 54 crystals with direct gaps over 1.2 eV, it missed the refractive index measured below the gap by 3% on average, while Abbe numbers were about a quarter too high, and absorption near the edge was often only half the measured."}, "notes": ["The remaining notes are on the crystal's structure and ground state.", "The gap in r²SCAN is typically 20 to 30% too narrow, by our tests."], "values": {"refractive_index_at_long_wavelengths": 1.58, "electronic_permittivity": 2.49, "refractive_index_at_589_nm": 1.59, "refractive_index_at_589_nm_by_polarisation": {"across c": 1.6, "along c": 1.58}, "birefringence_at_long_wavelengths": 0.017, "birefringence_at_589_nm": 0.017, "abbe_number": 63, "onset_of_direct_absorption_at_1_per_μm_eV": 6.59, "onset_above_band_gap_eV": 0.72, "onset_of_direct_absorption_at_10_per_μm_eV": 7.06, "direct_absorption_at_589_nm_per_μm": 0, "efficiency_of_an_ideal_solar_cell_0.5_μm_thick_by_direct_absorption_percent": 0.0}, "structure": {"cell": {"a": 8.723, "c": 8.241}, "sites": [["Na", "2a", 0, 0, 0], ["Na", "2b", "1/3", "2/3", 0.0095], ["Na", "2b", "1/3", "2/3", 0.5866], ["Ga", "6c", 0.0288, 0.343, 0.3234], ["Si", "6c", 0.0257, 0.342, 0.7085], ["O", "6c", 0.0881, 0.5345, 0.7914], ["O", "6c", 0.1048, 0.2376, 0.8111], ["O", "6c", 0.1171, 0.3811, 0.5296], ["O", "6c", 0.1885, 0.7785, 0.1921]], "relaxed_in": "r²SCAN", "starting_structure": "a calculated one from the Materials Project"}, "ground_state": {"method": "r²SCAN", "program": "dft", "energy_above_hull_meV_per_atom": 0, "magnetic_order": "none"}, "notes_on_the_results": {"notes": ["Every transition is moved up by 1.17 eV, which makes the least direct gap 5.87 eV, as in HSE06. That is also its band gap.", "The transition across r²SCAN's least direct gap, at Γ, is forbidden or nearly so: its Kane energy 2|p|²/m is under 0.01 eV. The first transition at that point whose mean Kane energy is 1 eV or more lies 0.70 eV higher.", "Direct absorption that is under 1 per μm, but can still matter in a thick piece, begins at the least direct gap of 5.87 eV.", "The polarisations' onsets lie close together: their spread, from where one reaches 1 per μm to where all do, is 0.07 eV.", "Up to 13 eV, the mean ε₂, smoothed by 0.1 eV, has peaks of 1.6 at 9.2 eV and 2.9 at 12.4 eV.", "The onsets share the error of HSE06's gap. In our tests on crystals other than halides to which it gave 4 to 6 eV, HSE06 missed 14 measured band gaps by 0.4 eV on average, nearly always too narrow, and 28 edges of absorption by as much, either way."]}, "run_times": {"this_property": ["HSE06 single point with band energies (42 atoms, 3×3×3 k-mesh, bands at 4 k-points): 71 s on 16 vCPUs (AMD EPYC).", "r²SCAN single point with independent-particle optics (42 atoms, 4×4×4 k-mesh, 269 bands, k·p interpolation between the k-points): 51 s on 16 vCPUs (AMD EPYC).", "r²SCAN single point with independent-particle optics (42 atoms, 4×4×4 k-mesh, 1 k-point for the optics, 76 empty bands): 34 s on 16 vCPUs (AMD EPYC).", "Together these used 42 vCPU-minutes."]}}